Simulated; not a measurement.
{"formula": "SrNi3B", "space_group": "Imma", "property": "plasma frequency and Fermi velocity", "method": {"name": "r²SCAN", "program": "Our DFT code and BoltzTraP2 26.3.1", "known_error": "In our tests on 28 metals, its plasma frequencies missed the measured ones by 13% in the median and were mostly too high, most of all in the magnets Fe and FeSn, at 1.7 and 2.6 times the measured."}, "notes": ["BoltzTraP2 interpolated the bands from 231 irreducible k-points. The sums over the Fermi surface are at 300 K, without spin–orbit coupling. The plasma frequency is Drude's, unscreened. All electrons are taken to have one mean free path λ, which isn't calculated. Correlations that make electrons heavier are left out."], "values": {"plasma_frequency_eV": 2.9, "rms_fermi_velocity_1e5_m_per_s": 3.51, "resistivity_times_mean_free_path_1e-16_ohm_m2": 21.9, "lowest_plasma_frequency_eV": 2.67, "highest_plasma_frequency_eV": 3.28, "resistivity_times_mean_free_path_along_best_axis_1e-16_ohm_m2": 19.7, "resistivity_times_mean_free_path_along_worst_axis_1e-16_ohm_m2": 23.6}, "structure": {"cell": {"a": 4.99, "b": 7.412, "c": 7.919}, "sites": [["Sr", "4e", 0, 0.25, 0.423], ["Ni", "4a", 0, 0, 0], ["Ni", "8g", 0.25, 0.5831, 0.25], ["B", "4e", 0, 0.25, 0.8702]], "relaxed_in": "r²SCAN", "starting_structure": "a calculated one, made by putting other elements into a structure from the Materials Project or the Crystallography Open Database and relaxing it with the learned potential PET-OMat"}, "ground_state": {"method": "r²SCAN", "program": "our DFT code", "energy_above_hull_meV_per_atom": 28, "magnetic_order": "none"}, "repeats": [{"of": "a sum over the Fermi surface", "report": ["Fermi surface at 300 K, on the structure that our DFT code relaxed, by BoltzTraP2 on VASP's bands in r²SCAN without spin–orbit coupling.", "The plasma frequency is 3.27 eV along b, 2.71 along c and 2.67 along a, with a root mean square of 2.90. The root-mean-square velocity is 3.50 × 10⁵ m/s. On its own k-mesh and at 300 K, this sum has 0.38 states per eV and atom at the Fermi level.", "With one mean free path for all electrons, the resistivity times that path is 19.8 × 10⁻¹⁶ Ω m² along b, 22.8 along a and 23.5 along c, with a harmonic mean of 21.9.", "Each run chooses its own uniform k-mesh, which here has 1,440 points, so part of any difference from another run may be the mesh's."], "run_times": {"this_calculation": ["BoltzTraP2, band interpolation and Boltzmann transport, 2 runs (10 atoms, 5 bands): 3 s (106 irreducible k-points) and 3 s (231 irreducible k-points) on 4 vCPUs (Intel Xeon)."]}}], "notes_on_the_results": {"notes": ["The plasma frequency is 3.28 eV along b, 2.70 along c and 2.67 along a, with a root mean square of 2.90. On their own k-mesh, these sums have 0.38 states per eV and atom at the Fermi level.", "The resistivity times λ is 19.7 × 10⁻¹⁶ Ω m² along b, 22.9 along a and 23.6 along c, with a harmonic mean of 21.9."]}, "run_times": {"this_property": ["Our DFT code, r²SCAN single point with band energies, 3 runs (10 atoms, 320 k-points): from 8 s (bands at 106 k-points) to 17 s (bands at 320 k-points) on 16 vCPUs (AMD EPYC), summing to 39 s.", "BoltzTraP2, band interpolation and Boltzmann transport, 2 runs (10 atoms, 5 bands): 3 s (106 irreducible k-points) and 3 s (231 irreducible k-points) on 4 vCPUs (Intel Xeon).", "Together these used 11 vCPU-minutes."]}}